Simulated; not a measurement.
{"subject": "Diffusion of one N adatom on Ta(100)", "series": ["Adatoms on Ta(100), in which the adatom changes", "N adatoms on metals' bcc (100) faces, in which the substrate's metal changes"], "substrate": "The cell has Ta₉₆ and one adatom, in 13.18 × 13.18 Å at 90°, and is 23.7 Å high. It was cut from the bcc crystal (a = 3.294 Å in r²SCAN+rVV10), and its lowest 32 atoms are held. The clean slab was relaxed in each semilocal method, also from one random shake, which found nothing lower by over 0.02 eV. No other reconstruction was tried, whatever the real face does.", "method": {"r²SCAN+rVV10": "Plane-wave PAW in the DFT code, with a cutoff of 510 eV (the middle of a smooth one), 3 × 3 k-points centred on Γ, Gaussian smearing of 0.15 eV extrapolated to zero, and a dipole correction. Sites and saddles were run without spin, unless a test of each found a lower magnetic state. Each site and saddle is converged to 0.03 eV/Å on DFT's own forces, and each saddle's DFT curvature along its path is negative or nearly zero, unless a doubt says otherwise. Forces had an SCF tolerance of 1e-6 eV an atom, which is looser than the default. Each energy had the default, and the program's search for lower electronic states.", "PBEsol": "Converged in the same way at its own lattice constant (-0.4%), with a cutoff of 510 eV. Its points began at r²SCAN+rVV10's, and it had no search of its own for other sites or paths.", "RPBE": "Converged in the same way at its own lattice constant (+1.4%), with a cutoff of 510 eV. Its points began at r²SCAN+rVV10's, and it had no search of its own for other sites or paths.", "search": "The learned potential PET-MAD-S v1.6.0, corrected to this case's 13 r²SCAN+rVV10 points, proposed the structures. From 5 unlike places it found 2 sites and traced 3 paths between sites. Exchange with the surface's atoms isn't covered. Every energy here is DFT's, but which sites a saddle joins, and the stability of each point in other directions, rest on that corrected potential.", "left_out": "The energies have no zero-point or thermal part, and no spin–orbit coupling. The cell is neutral, and the surface has no defects but those named."}, "known_errors": ["Against 87 measured barriers on flat faces, mostly of metals, r²SCAN+rVV10's median error is 26% (0.08 eV), more often too high than too low, which misses our mark of 20%. Between cases that share an adatom or a substrate and differ by over 0.1 eV, it has the right order in 169 of 186 pairs, with a mean error of 47% of the mean difference. The measurements have errors too, and those of different laboratories sometimes differ severalfold. On the 67 that all three have, the median errors are 25% in r²SCAN+rVV10, 26% in PBEsol and 19% in RPBE.", "Against 26 measured adsorption energies of metal atoms, nearly all on metals, r²SCAN+rVV10's median error is 26% (0.53 eV; always guessing the measured median gives 15%), and it binds too strongly in 21. That misses our mark of 10%.", "A harder search from other starts, begun on another potential, was made for 24 random cases of this sort. It changed none of 31 barriers by over 0.03 eV, and 2 more had a value in only one of the searches. Rearranged structures are only met by chance, and it met one over 0.1 eV below the usual search's lowest in 1 of those cases. In one its lowest site was 1.6 eV (20%) higher.", "In 15 random cases on flat metals, two more layers with a finer k-mesh and more vacuum changed barriers by a mean of 0.01 eV (2% of their mean size) and at most 0.03 eV, and adsorption energies by a mean of 0.04 eV (1% or less of their mean size) and at most 0.14 eV. In 1 case the larger cell gave no barrier. In one more the two cells' lowest sites were unlike structures, 2.8 eV apart.", "In 11 random cases on flat metals, a wider cell changed barriers by a mean of 0.01 eV (3% of their mean size) and at most 0.07 eV, and adsorption energies by a mean of 0.04 eV (1% of their mean size) and at most 0.11 eV. In one more the two cells' lowest sites were unlike structures, 1.1 eV apart."], "meanings": "An adsorption energy is from the clean slab and the free atom, and is negative where the atom binds. A barrier for hopping is the highest saddle on the lowest route that was found from the adatom's lowest site to a copy of it, less that site's energy. A structure counts as rearranged, and not as a site, if an atom of the slab has left its place, or if the adatom lies over 2 Å below where it would touch the slab from above (by covalent radii).", "energies_eV": {"barrier for hopping, in the easiest direction": {"r²SCAN+rVV10": 1.547, "PBEsol": 1.584, "RPBE": 1.319}, "adsorption energy": {"r²SCAN+rVV10": -8.358, "PBEsol": -8.883, "RPBE": -7.806}}, "agreement_between_methods": ["The barrier for hopping spans 0.265 eV among these 3 methods, or 18% of their mean size.", "The adsorption energy spans 1.077 eV among these 3 methods, or 13% of their mean size.", "They agree on the sign of each energy that more than one of them gives."], "rates_per_second": {"about": "At 25, 100, 250 and 400 °C, for crossing one copy of that saddle from the site that its barrier counts from, by transition-state theory with no tunnelling or recrossing. Every method takes r²SCAN+rVV10's prefactors, which treat the adatom alone, on a held slab, as a quantum harmonic oscillator. The prefactors haven't been checked against measurements, and an error of 0.1 eV in a barrier changes a rate 49-fold at 25 °C and 5.6-fold at 400 °C.", "hopping, in the easiest direction": {"prefactor": "8.9e12, 8.9e12, 8.9e12, 9.0e12 (from vibrations of 12.4, 12.4 and 14.9 THz at the site, and 13.1 and 19.4 THz across the saddle)", "r²SCAN+rVV10": "6.3e-14, 1.1e-8, 1.1e-2, 2.3e1", "PBEsol": "1.5e-14, 3.6e-9, 4.9e-3, 1.2e1", "RPBE": "4.5e-10, 1.4e-5, 1.8e0, 1.2e3", "fastest_over_slowest": "3.0e4, 3.8e3, 3.6e2, 96"}}, "routes_in_r²SCAN+rVV10": {"barrier for hopping, in the easiest direction": "Routes of this height span the whole plane. On the corrected potential one of them has 2 moves, of 1.8 and 1.6 Å, and advances by (3.3, 0.0) Å."}, "sites_and_saddles_in_r²SCAN+rVV10": {"lowest site": {"place": "a fourfold hollow", "nearest_neighbours_A": "4 Ta at 2.18, 1 Ta at 2.26", "height_over_the_clean_slab's_outermost_atom_A": 0.55, "most_displaced_atom_of_the_slab": "Ta, by 0.26 Å", "adatom's_Bader_charge_e": -1.72, "adatom's_Hirshfeld_moment_muB": 0.0, "change_in_the_work_function_eV": -0.1, "atoms_around_the_adatom_A": "N 0.00 0.00 0.00; Ta 1.50 -1.50 -0.49; Ta -1.50 1.51 -0.49; Ta -1.50 -1.51 -0.49; Ta 1.51 1.50 -0.49; Ta 0.00 0.00 -2.26; Ta -3.27 0.00 -2.00; Ta 0.00 -3.27 -2.00; Ta 0.00 3.27 -2.00; Ta 3.27 0.00 -2.00"}, "saddle of the hop": {"energy_over_the_lowest_site_eV": 1.547, "place": "0.6 Å from a bridge", "nearest_neighbours_A": "2 Ta at 1.97, 1 Ta at 2.08", "height_over_the_clean_slab's_outermost_atom_A": 0.43, "most_displaced_atom_of_the_slab": "Ta, by 0.26 Å", "adatom's_Bader_charge_e": -1.57, "adatom's_Hirshfeld_moment_muB": 0.0, "change_in_the_work_function_eV": 0.03, "adatom's_rough_share_of_the_motion_along_the_path": 0.66, "atoms_around_the_adatom_A": "N 0.00 0.00 0.00; Ta 1.79 0.77 -0.27; Ta -1.79 0.77 -0.27; Ta 0.00 -1.05 -1.80; Ta 0.00 2.29 -1.87; Ta 1.65 -2.79 -0.44; Ta -1.65 -2.79 -0.44; Ta 1.64 0.60 -3.46; Ta -1.64 0.60 -3.46; Ta 3.29 -1.03 -1.83; Ta -3.29 -1.03 -1.83"}, "other site 1": {"energy_over_the_lowest_site_eV": 1.146, "place": "a bridge", "nearest_neighbours_A": "2 Ta at 1.96, 1 Ta at 2.09, 1 Ta at 2.27", "height_over_the_clean_slab's_outermost_atom_A": 0.16, "most_displaced_atom_of_the_slab": "Ta, by 0.42 Å", "adatom's_Bader_charge_e": -1.64, "adatom's_Hirshfeld_moment_muB": 0.0, "change_in_the_work_function_eV": 0.04, "atoms_around_the_adatom_A": "N 0.00 0.00 0.00; Ta -1.93 0.30 0.09; Ta 1.93 0.30 0.09; Ta 0.00 -1.50 -1.45; Ta 0.00 1.71 -1.49; Ta 1.64 0.10 -3.20; Ta -1.64 0.10 -3.20; Ta 1.65 -3.30 -0.16; Ta -1.65 -3.30 -0.16; Ta 1.69 3.41 -0.16; Ta -1.69 3.41 -0.16; Ta 3.28 -1.53 -1.56; Ta -3.28 -1.53 -1.56; Ta 3.33 1.78 -1.65; Ta -3.34 1.78 -1.65"}}, "clean_surface": {"work_function_eV": {"r²SCAN+rVV10": 3.9, "PBEsol": 3.87, "RPBE": 3.62}, "top_layer's_d_band_centre_from_the_Fermi_level_eV": {"r²SCAN+rVV10": {"Ta": 0.92}}}, "free_atom": {"moment_muB": {"r²SCAN+rVV10": 3.0, "PBEsol": 3.0, "RPBE": 3.0}}, "run_times": ["r²SCAN+rVV10 relaxation of a bulk metal in the DFT code (1 atoms): 12 s on 8 vCPUs (AMD EPYC).", "r²SCAN+rVV10 relaxation of a clean slab (96 atoms): 1,426 s on 16 vCPUs (AMD EPYC).", "search for sites and paths on the learned potential PET-MAD-S v1.6.0 (97 atoms): 155 s on 8 vCPUs (AMD EPYC).", "r²SCAN+rVV10 single points that steer the search in the DFT code, 2 runs (97 atoms): 22 to 27 s each on one H100.", "search for sites and paths on the learned potential PET-MAD-S v1.6.0, corrected to the DFT points so far, 4 runs (97 atoms): 116 to 344 s each on 8 vCPUs (AMD EPYC, Intel Xeon).", "r²SCAN+rVV10 points that settle a minimum, and its search for lower states, in the DFT code, 2 runs (97 atoms): 86 to 140 s each on one H100.", "r²SCAN+rVV10 points that settle a saddle, and its search for lower states, in the DFT code (97 atoms): 100 s on one H100.", "r²SCAN+rVV10 single point of a clean slab, with the search for lower states, in the DFT code (96 atoms): 67 s on one H100.", "r²SCAN+rVV10 states of a free atom in the DFT code (1 atoms): 41 s on 8 vCPUs (AMD EPYC).", "r²SCAN+rVV10 single points for the adatom's vibrations in the DFT code, 2 runs (97 atoms): 51 to 52 s each on one H100.", "PBEsol relaxation of a bulk metal in the DFT code (1 atoms): 8 s on 8 vCPUs (AMD EPYC).", "PBEsol relaxation of a clean slab, 2 runs (96 atoms): 50 to 502 s each on 16 vCPUs (AMD EPYC).", "PBEsol single point of a clean slab, with the search for lower states, in the DFT code (96 atoms): 35 s on one H100.", "PBEsol states of a free atom in the DFT code (1 atoms): 15 s on 8 vCPUs (AMD EPYC).", "PBEsol points that settle a minimum, and its search for lower states, in the DFT code (97 atoms): 51 s on one H100.", "PBEsol points that settle a saddle, and its search for lower states, in the DFT code (97 atoms): 60 s on one H100.", "RPBE relaxation of a bulk metal in the DFT code (1 atoms): 9 s on 8 vCPUs (AMD EPYC).", "RPBE relaxation of a clean slab, 2 runs (96 atoms): 108 to 612 s each on 16 vCPUs (AMD EPYC, Intel Xeon).", "RPBE single point of a clean slab, with the search for lower states, in the DFT code (96 atoms): 40 s on one H100.", "RPBE states of a free atom in the DFT code (1 atoms): 16 s on 8 vCPUs (AMD EPYC).", "RPBE points that settle a minimum, and its search for lower states, in the DFT code (97 atoms): 50 s on one H100.", "RPBE points that settle a saddle, and its search for lower states, in the DFT code (97 atoms): 65 s on one H100."]}